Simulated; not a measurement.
{"formula": "Ga4SnO7", "space_group": "Pmn2_1", "property": "Mössbauer parameters", "of": {"nucleus": "119Sn"}, "method": {"name": "r²SCAN", "program": "dft", "known_error": "In our tests its isomer shifts missed 27 measured ones by 0.12 mm/s on average, and its splittings were typically a quarter off, and too large for tin(II)."}, "notes": ["The parameters are for atoms at rest. Velocities are for the γ ray of 23.87 keV. The splitting has the sign of eQVzz, for the excited level's tabulated quadrupole moment Q of −132 mb (Stone, IAEA, INDC(NDS)-0833, 2021).", "The isomer shift is against CaSnO₃ or SnO₂, from the density at the nucleus by a straight line that is fitted to the measured shifts of 27 sites. How well it ranks similar crystals hasn't been tested.", "Spin–orbit coupling is left out, which can move the gradients at and beside Sn. In our tests it moved some heavy elements' by next to nothing, and Bi's in Bi₂Se₃ by over half.", "The remaining notes are on the crystal's structure and ground state.", "The gap in r²SCAN is typically 20 to 30% too narrow, by our tests."], "structure": {"cell": {"a": 12.953, "b": 5.329, "c": 5.065}, "sites": [["Ga", "4b", 0.1195, 0.1704, 0], ["Ga", "4b", 0.2441, 0.681, 0.0185], ["Sn", "2a", 0, 0.6689, 0.3467], ["O", "2a", 0, 0.329, 0.1061], ["O", "4b", 0.1188, 0.8344, 0.0965], ["O", "4b", 0.1425, 0.1784, 0.651], ["O", "4b", 0.2253, 0.3591, 0.1608]], "relaxed_in": "r²SCAN", "starting_structure": "a calculated one from the Alexandria database"}, "values": {"sites": {"Sn": {"isomer_shift_mm_per_s": 3.34, "quadrupole_splitting_mm_per_s": 1.64, "Vzz_1e21_V_per_m2": -19.8, "asymmetry": 0.03, "Vzz_axis": "along c"}}}, "ground_state": {"method": "r²SCAN", "program": "dft", "energy_above_hull_meV_per_atom": 95, "magnetic_order": "none"}, "notes_on_the_results": {"notes": ["By Löwdin's projections, Sn's valence shell holds 1.69 s and 1.19 p electrons, of which the p orbital along the axis of Vzz holds 0.57 electrons, and the two across it 0.31 each on average. These counts move charge from anions to cations, so they compare only between sites with like neighbours, and to about 0.03 electron. In our tests such counts followed large changes of a gradient, but not always those of about 10%. In a few test crystals an s electron was worth about +3.6 mm/s of shift, and a p electron −0.4."]}, "run_times": {"this_property": ["r²SCAN single point with electric field gradients (24 atoms, 100 k-points): 37 s on 4 vCPUs (AMD EPYC).", "r²SCAN single point (24 atoms, 100 k-points): 54 s on 4 vCPUs (AMD EPYC).", "Together these used 6.1 vCPU-minutes."]}}